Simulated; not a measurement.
{"formula": "PrGeBO5", "space_group": "P3_1", "property": "Bader charges", "method": {"name": "r²SCAN, with Bader's analysis of the density", "program": "our DFT code", "known_error": "In our tests on ten compounds of lanthanides with 4f in the core, our DFT code's charge on the lanthanide was 0.03 to 0.08 e higher than VASP's, and no other element's differed by more."}, "notes": ["Sites are numbered by element in the order of the structure's list, and are given only where an element's atoms differ by 0.05 e or more.", "A Bader charge is not an oxidation state: in a salt it's usually smaller, and in an alloy it also counts how the atoms share the space.", "Our own script averages the atoms' charges, and gives any maximum of the density on a bond between two like atoms of a non-metal or metalloid to those atoms.", "The remaining notes are on the crystal's structure and ground state.", "Pr is calculated as trivalent, with its 4f electrons held in the core, so their moment and levels are left out. Its PAW file is pslibrary's, regenerated with an added f projector that was set by agreement with VASP.", "Pr's filled 4f level can really lie above the anions' bands, and narrow the gap greatly.", "The gap in r²SCAN is usually too narrow, unless a real 4f level lies inside it."], "structure": {"cell": {"a": 6.983, "c": 6.802}, "sites": [["Pr", "3a", 0.0021, 0.4156, 0], ["Ge", "3a", 0.4226, 0.0066, 0.1673], ["B", "3a", 0.0163, 0.8996, 0.9697], ["O", "3a", 0.02, 0.0646, 0.1019], ["O", "3a", 0.138, 0.6126, 0.6762], ["O", "3a", 0.1564, 0.3508, 0.3439], ["O", "3a", 0.3259, 0.1411, 0.3278], ["O", "3a", 0.5474, 0.3892, 0.6535]], "relaxed_in": "r²SCAN", "starting_structure": "a calculated one from the Materials Project"}, "values": {"mean_charges_e": {"Pr": 2.34, "Ge": 2.45, "B": 2.44, "O": -1.45}, "charges_of_unlike_sites_e": {"O1": -1.63, "O2": -1.34, "O3": -1.46, "O4": -1.46, "O5": -1.34}, "mean_basin_volumes_Å3": {"Pr": 17.0, "Ge": 7.9, "B": 1.2, "O": 13.9}}, "ground_state": {"method": "r²SCAN", "program": "our DFT code", "energy_above_hull_meV_per_atom": 0, "magnetic_order_without_4f_moments": "none"}, "run_times": {"this_property": ["Our DFT code, r²SCAN single point with Bader charges (24 atoms, 150 k-points): 30 s on 16 vCPUs (AMD EPYC)."]}}